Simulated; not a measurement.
{"formula": "Ca4GdO(BO3)3", "space_group": "Cm", "property": "the electronic and static permittivities, Born charges and optical vibrations at Γ", "method": {"name": "the dielectric response, starting from the crystal as relaxed in r²SCAN0", "program": "our DFT code", "run_in": "r²SCAN, with HSE06's ε∞", "as_run": ["A magnet's response isn't set up here in r²SCAN0, so the crystal was relaxed again in r²SCAN. Its cell is then 0.9% larger, and its gap on the k-mesh is 4.95 eV."], "in_general": "Perturbation theory gives the electronic permittivity and, except in most magnets, the Born charges. Where it can't take the ground state's functional, another stands in. Harmonic vibrations give the ions' part. Against measurements, r²SCAN's electronic permittivity was typically 5% off (HSE06's 2%), at worst 31% high or 66% low, and the top frequency 3%. Across 120 crystals, r²SCAN's static permittivity was typically 4% off below 20, and 21% above. Our DFT code gives the electrons' response and force constants. A repeat uses VASP. Our own scripts take slopes where runs give only forces or Berry phases, impose symmetry and sum rules, find the modes, and apply Gonze and Lee's formulas.", "caveats": ["Our DFT code calculated the vibrations at Γ and the Born charges in r²SCAN, from the forces and the Berry phases with atoms moved, for the relaxed crystal, in its magnetic order. Perturbation theory here doesn't take that functional with spin, so the electronic permittivity is HSE06's, on the same structure. In our tests HSE06's electronic permittivity was 5% below the measured one in MnO, and 7 to 25% below PBEsol+U's in four oxides."]}, "notes": ["A magnet's response isn't set up here in r²SCAN0, so the crystal was relaxed again in r²SCAN. Its cell is then 0.9% larger, and its gap on the k-mesh is 4.95 eV.", "Our DFT code calculated the vibrations at Γ and the Born charges in r²SCAN, from the forces and the Berry phases with atoms moved, for the relaxed crystal, in its magnetic order. Perturbation theory here doesn't take that functional with spin, so the electronic permittivity is HSE06's, on the same structure. In our tests HSE06's electronic permittivity was 5% below the measured one in MnO, and 7 to 25% below PBEsol+U's in four oxides."], "values": {"electronic_permittivity": "2.91 (in HSE06, on the structure from r²SCAN)", "static_permittivity": 10.3, "refractive_index": "1.707 (in HSE06, on the structure from r²SCAN)", "birefringence": "0.036 (in HSE06, on the structure from r²SCAN)", "lowest_optical_vibration_at_Γ_in_cm⁻¹": "42 (in r²SCAN)", "highest_vibration_at_Γ_without_the_longitudinal_shift_in_cm⁻¹": "1352 (in r²SCAN)", "highest_vibration_at_Γ_with_the_longitudinal_shift_in_cm⁻¹": 1363}, "structure": {"cell": {"a": 8.05, "b": 15.941, "c": 3.545, "beta": 101.35}, "sites": [["Ca", "4b", 0, 0.1127, 0], ["Ca", "4b", 0.123, 0.3174, 0.3292], ["Gd", "2a", 0.3596, 0, 0.6733], ["B", "2a", 0.7343, 0, 0.3733], ["B", "4b", 0.3094, 0.1944, 0.7546], ["O", "2a", 0.1857, 0, 0.0926], ["O", "2a", 0.5605, 0, 0.2772], ["O", "4b", 0.1526, 0.1718, 0.5575], ["O", "4b", 0.3201, 0.4255, 0.421], ["O", "4b", 0.3277, 0.2688, 0.9493], ["O", "4b", 0.4471, 0.1431, 0.7528]], "relaxed_in": "r²SCAN0", "starting_structure": "a measured one from the Crystallography Open Database"}, "notes_on_the_results": {"notes": ["Electronic permittivity ε∞, with the ions held: 2.94 along b, and from 2.84 to 2.96 in the plane of a and c, with a mean of 2.91. Well below the gap and above the vibrations, the mean gives a refractive index of 1.707, and the birefringence is 0.036.", "Born charges in e, as means over directions, with their range over an element's sites: Ca +2.38 to +2.44, Gd +3.75, B +1.94 to +2.11, O −2.36 to −1.85.", "Static permittivity, with the ions free and the cell held: 11.9 along b, and from 8.47 to 10.7 in the plane of a and c, with a mean of 10.3. Of the 7.42 that the ions add to the mean, 1.16 comes from the vibration at 130 cm⁻¹ (kinetic energy 51% O and 38% Ca) and 0.74 from that at 318 cm⁻¹ (55% O and 37% Ca). The lowest vibration that adds 0.1 or more is at 94 cm⁻¹ (54% Gd, 25% O and 18% Ca), and adds 0.34. The polar vibrations' mean frequency, weighted by what each adds and taken over inverse squares, is 184 cm⁻¹. That leaves out those under 94 cm⁻¹, which together add only 0.02.", "Optical vibrations at Γ, without the longitudinal shift, run from 42 to 1352 cm⁻¹, and number 51. The lowest one's kinetic energy is 49% O, 29% Ca and 22% Gd, and the highest one's 70% B and 29% O. With the field that a long polar wave brings, the highest frequency in any direction is 1363 cm⁻¹.", "For comparison, the crystal was relaxed again and calculated wholly in PBEsol. Its volume there is 1.3% smaller. That gives a mean electronic permittivity of 3.31 and a static one of 11.4, with the lowest vibration at 37 cm⁻¹."]}, "run_times": {"this_calculation": ["Our DFT code, r²SCAN single point, 2 runs (36 atoms, spin-polarised): 51 s (24 k-points) and 67 s (90 k-points) on 16 vCPUs.", "Our DFT code, r²SCAN relaxation (36 atoms, 24 k-points, spin-polarised, 6 steps): 2.4 min on 16 vCPUs (AMD EPYC).", "Our DFT code, r²SCAN single point with band energies, 2 runs (36 atoms, 90 k-points, spin-polarised): 1.9 min (bands at 27 k-points) and 3.6 min (bands at 66 k-points) on 16 vCPUs.", "Our DFT code, r²SCAN finite-difference Γ-point phonons with their ground state (36 atoms, 24 k-points, spin-polarised): 61 min on 16 vCPUs (AMD EPYC).", "Our DFT code, r²SCAN single point with Berry-phase polarisation, 117 runs (36 atoms, 4×4×4 k-mesh, spin-polarised): 1.9 to 7.7 min each on 16 vCPUs, summing to 8.2 h.", "Our DFT code, HSE06 single point (36 atoms, 6 k-points, spin-polarised): 3.1 min on 16 vCPUs (AMD EPYC).", "Our DFT code, HSE06 DFPT permittivity and Born charges with their ground state (36 atoms, 6 k-points, spin-polarised): 6.5 min on 32 vCPUs (AMD EPYC).", "Our DFT code, PBEsol single point (36 atoms, 24 k-points, spin-polarised): 81 s on 4 vCPUs (Intel Xeon).", "Our DFT code, PBEsol single point (36 atoms, 90 k-points, spin-polarised): 45 s on 16 vCPUs (AMD EPYC).", "Our DFT code, PBEsol relaxation (36 atoms, 24 k-points, spin-polarised, 7 steps): 98 s on 16 vCPUs (AMD EPYC).", "Our DFT code, PBEsol single point with band energies, 2 runs (36 atoms, 90 k-points, spin-polarised): 71 s (bands at 27 k-points) and 93 s (bands at 67 k-points) on 16 vCPUs (AMD EPYC).", "Our DFT code, PBEsol DFPT Γ-point phonons, permittivity and Born charges with their ground state (36 atoms, 24 k-points, spin-polarised): 37 min on 16 vCPUs (AMD EPYC).", "Together these used 165 vCPU-hours."]}}